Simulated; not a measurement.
{"formula": "TaZnGa2", "space_group": "I-4m2", "property": "optical response and colour of a metal", "method": {"name": "r²SCAN", "program": "dft", "known_error": "In our tests on 21 metals, its reflectance near 633 nm missed the measured one by 4 percentage points in the median, but by 19 to 28 in copper, TiN and AuAl₂, and in an earlier test by 38 in VN."}, "notes": ["The spectrum is that of independent particles, without local fields or spin–orbit coupling. The free electrons' damping isn't calculated, but taken as 0.1 eV. The transitions between bands are smeared by 0.1 eV, and their lifetimes, which would smooth peaks and dips, are left out.", "A reflectance is a flat surface's at normal incidence, and the colour is that of its mirror reflection in daylight. They and ε are means over polarisations. The film is free-standing and has that mean ε, and the sunlight is AM1.5G. The sphere is far smaller than the wavelength, and a value for a range is a mean over photon energy. The dip is the lowest clear local minimum from 390 to 750 nm, and its place is only rough.", "The lowest plasmon is taken as the first energy at which ε₁ rises through zero with an ε₂ under 2, or under 5 if that zero is sharp. The strongest peak of energy loss can lie far higher. Over 8 eV ε₁ often grazes zero, so the plasmon can be many eV wide, and another zero could have counted. Its energy hasn't been tested against measurement."], "values": {"unscreened_plasma_energy_of_free_electrons_eV": 4.76, "polarisation_of_plasmon_and_onset": "none, as they are those of the mean ε", "lowest_plasmon_eV": 16.1, "interband_onset_eV": null, "reflectance_percent": {"450 nm": 46, "550 nm": 42, "633 nm": 46, "650 nm": 46}, "permittivity_at_633_nm": {"ε1": 10, "ε2": 18}, "dip_in_reflectance": {"wavelength_nm": 540, "reflectance_percent": 42}, "interband_ε2": {"0.5 eV": 5.4, "0.75 eV": 10, "1 eV": 17, "1.25 eV": 19, "1.5 eV": 16, "2 eV": 17, "3 eV": 21, "5 eV": 16}, "colour_CIELAB": {"L*": 72, "a*": 4, "b*": -3, "C*": 5}, "sunlight_absorbed_by_an_opaque_piece_percent": 51, "daylight_through_a_10_nm_film_percent": 28, "width_of_hyperbolic_range_eV": 0.0, "absorption_of_a_small_sphere_in_water_um2_per_um3": {"400 to 700 nm": 8.2, "700 to 1350 nm": 5.8}, "mean_interband_ε2_from_800_to_2500_nm": 14}, "structure": {"cell": {"a": 3.731, "c": 8.886}, "sites": [["Ta", "2a", 0, 0, 0], ["Zn", "2c", 0, 0.5, 0.25], ["Ga", "2b", 0, 0, 0.5], ["Ga", "2d", 0, 0.5, 0.75]], "relaxed_in": "r²SCAN", "starting_structure": "a calculated one from the Alexandria database"}, "ground_state": {"method": "r²SCAN", "program": "dft", "energy_above_hull_meV_per_atom": 40, "magnetic_order": "none"}, "notes_on_the_results": {"notes": ["The free electrons' plasma energy is 4.76 eV (4.7 across c and 4.8 along c). The mean ε₁ first rises through zero at 0.85 eV, but with an ε₂ of 17 that is too damped to count as a plasmon. The lowest zero that is sharp, or has little loss, is the plasmon at 16.10 eV.", "Up to 8 eV, the mean ε₂ of the transitions between bands has local peaks of 19 at 1.2 eV, 17 at 2.0 eV and 24 at 3.4 eV. It is already over 1 at 0.3 eV, the lowest energy that is looked at, so no onset is given. A clear window, in which it stays under 1 just above the plasmon, is looked for only where the plasmon lies under 5 eV.", "At 633 nm, depending on the polarisation, it reflects 45% across c and 50% along c, a contrast of 5 points.", "Between 0.5 and 5 eV, a small sphere of it in water absorbs with its most prominent peak at 2.16 eV, where its cross-section for each volume is 8.9 μm² per μm³ and ε is 9.2 + 13i. By 5 eV that cross-section has risen further, to 32. The sphere's plasmon needs ε₁ near −3.5 and a small ε₂.", "From 5.01 eV to 5.38 eV, ε₁ is negative for one polarisation and positive for another, and that is the widest of several such stretches. But to count as hyperbolic it has to be larger in size than ε₂ in both, and no such range is 0.05 eV wide. Within that stretch it comes nearest at 5.16 eV, where ε is −7.7 + 17i across c and 1.8 + 14i along c."]}, "run_times": {"this_property": ["r²SCAN single point with independent-particle optics (4 atoms, 972 k-points, 486-point k-mesh for the optics, 51 bands, k·p interpolation between the k-points): 33 s on 4 vCPUs (AMD EPYC)."]}}